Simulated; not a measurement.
{"formula": "CsNaNbOF5", "space_group": "Pbcn", "property": "Bader charges", "method": {"name": "r²SCAN, with Bader's analysis of the density", "program": "our DFT code", "known_error": "In our tests on over 100 crystals, our DFT code's and VASP's mean charges of an element differed by 0.01 e in the median, and by about 0.3 e at most, in perchlorates, where our DFT code's match a calculation with all the electrons."}, "notes": ["Sites are numbered by element in the order of the structure's list, and are given only where an element's atoms differ by 0.05 e or more.", "A Bader charge is not an oxidation state: in a salt it's usually smaller, and in an alloy it also counts how the atoms share the space.", "Our own script averages the atoms' charges, and gives any maximum of the density on a bond between two like atoms of a non-metal or metalloid to those atoms.", "The remaining notes are on the crystal's structure and ground state.", "In a wide-gap oxide of Ti, V, Nb, Ta, Mo or W, the gap in r²SCAN is typically 0 to 15% below the measured edge of absorption, by our tests."], "values": {"mean_charges_e": {"Cs": 0.94, "Na": 0.91, "Nb": 3.0, "O": -1.07, "F": -0.76}, "charges_of_unlike_sites_e": {"F1": -0.74, "F2": -0.74, "F3": -0.74, "F4": -0.75, "F5": -0.81}, "mean_basin_volumes_Å3": {"Cs": 35.3, "Na": 8.2, "Nb": 9.0, "O": 18.9, "F": 16.5}}, "structure": {"cell": {"a": 8.338, "b": 13.301, "c": 11.162}, "sites": [["Cs", "4c", 0, 0.0756, 0.25], ["Cs", "4c", 0, 0.6129, 0.25], ["Na", "8d", 0.2464, 0.3541, 0.0782], ["Nb", "8d", 0.2453, 0.3659, 0.4175], ["O", "8d", 0.2177, 0.4115, 0.2717], ["F", "8d", 0.0213, 0.3777, 0.4668], ["F", "8d", 0.0232, 0.1543, 0.9032], ["F", "8d", 0.2078, 0.0036, 0.9901], ["F", "8d", 0.2198, 0.2215, 0.3863], ["F", "8d", 0.2263, 0.1865, 0.0941]], "relaxed_in": "r²SCAN", "starting_structure": "a measured one from the Crystallography Open Database"}, "ground_state": {"method": "r²SCAN", "program": "our DFT code", "energy_above_hull_meV_per_atom": 0, "magnetic_order": "none"}, "run_times": {"this_property": ["Our DFT code, r²SCAN single point with Bader charges (72 atoms, 36 k-points): 61 s on 16 vCPUs (Intel Xeon)."]}}